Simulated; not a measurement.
{"formula": "Ga2O3", "space_group": "C2/m", "property": "the thermal expansion, the Grüneisen parameter, and the volume and bulk modulus when warm", "method": {"name": "quasi-harmonic phonons, starting from the crystal as relaxed in r²SCAN", "program": "The DFT code; the learned potential PET-OMAD; the learned potential PET-MAD; the learned potential PET-OMat", "settings": {"functional": "PBEsol", "axes": true}, "run_in": "PBEsol", "by_quantity": ["bulk modulus: PBEsol, Reuss's bound at 300 K, on the crystal relaxed again in that", "Grüneisen parameter: PBEsol, quasi-harmonic to first order, at 300 K, on the crystal relaxed again in that", "heat capacity: PBEsol, quasi-harmonic to first order, at constant pressure, with the electrons' part, if any, at 300 K, on the crystal relaxed again in that", "linear thermal expansion: PBEsol, quasi-harmonic to first order, at 300 K, on the crystal relaxed again in that; a mean over directions", "mean linear thermal expansion: PBEsol, quasi-harmonic to first order, on the crystal relaxed again in that; a mean over directions"], "in_general": "Phonons at a few wavevectors are calculated with the crystal pulled and pushed, after relaxing it in the chosen functional. Grüneisen's relation gives the expansion, at the volume of 0 K. Further anharmonicity and magnetic disorder are left out. For 50 simple crystals at 300 K, PBEsol and r²SCAN were typically 5–10% off measurement, and one time in ten a quarter off (Adachi, 2009; Corruccini and Gniewek, 1961; others). The DFT code gives the forces and stresses. Our own scripts take the compliance and the phonons by finite differences, and sum over the modes. Learned potentials, on structures that they relaxed, usually guide the choice of wavevectors and swelling.", "caveats": ["Learned potentials only chose its wavevectors and screened its stability.", "This first-order formula was chosen here over the full quasi-harmonic one because it matched measured expansions better, and this crystal may have been among those compared."]}, "caution": "Some of these results are doubtful; see the notes after them.", "structure": {"cell": {"a": 12.257, "b": 3.039, "c": 5.808, "beta": 103.8}, "sites": [["Ga", "4i", 0.0905, 0, 0.2948], ["Ga", "4i", 0.3413, 0, 0.1855], ["O", "4i", 0.1642, 0, 0.6091], ["O", "4i", 0.1733, 0, 0.0635], ["O", "4i", 0.4963, 0, 0.7562]], "relaxed_in": "r²SCAN", "starting_structure": "a measured one from the Crystallography Open Database"}, "values": {"mean_linear_thermal_expansion_at_300_K_by_PBEsol_in_10⁻⁶/K": 5.6, "mean_linear_thermal_expansion_from_300_to_1000_K_by_PBEsol_in_10⁻⁶/K": 7.1, "mean_Grüneisen_parameter_at_300_K_by_PBEsol": 0.94, "thermal_pressure_coefficient_at_300_K_by_PBEsol_in_MPa/K": 2.76, "Reuss_bulk_modulus_at_300_K_by_PBEsol_in_GPa": "163.0 (and 168.2 at 0 K without vibrations)", "heat_capacity_at_constant_pressure_at_300_K_by_PBEsol_in_J/(K·mol_of_atoms)": 18.8, "volume_at_300_K_with_vibrations_by_PBEsol_in_Å³_per_atom": "10.66 (and 10.56 without them)", "mean_linear_thermal_expansion_at_300_K_in_the_full_quasi-harmonic_approximation_by_PBEsol_in_10⁻⁶/K": 5.7, "share_of_the_positive_part_of_the_expansion_at_300_K_that_modes_with_a_negative_Grüneisen_parameter_cancel_by_PBEsol_in_%": 5, "thermal_expansion_along_a_at_300_K_by_PBEsol_in_10⁻⁶/K": 4.3, "thermal_expansion_along_b_at_300_K_by_PBEsol_in_10⁻⁶/K": 6.2, "thermal_expansion_along_c_at_300_K_by_PBEsol_in_10⁻⁶/K": 6.5, "lowest_thermal_expansion_in_any_direction_at_300_K_by_PBEsol_in_10⁻⁶/K": 4.0, "highest_thermal_expansion_in_any_direction_at_300_K_by_PBEsol_in_10⁻⁶/K": 6.5}, "notes_on_the_results": {"notes": ["Thermal expansion, quasi-harmonic to first order, in the DFT code with PBEsol, after relaxing the crystal again in that method, to 10.56 Å³ per atom. The phonons are frozen waves at 6 special wavevectors, in supercells of up to 40 atoms, with the crystal pulled and pushed by up to 0.8%. As a check, a set that samples the zone more coarsely (3 special wavevectors, in supercells of up to 20 atoms) gives a mean coefficient of 5.6 × 10⁻⁶/K and a mean Grüneisen parameter of 0.95. In one direction the two sets differ by up to 0.7. Both sets were chosen by the learned potentials PET-OMAD and PET-MAD, which give 8.1 and 6.4 × 10⁻⁶/K for the mean coefficient, on structures that the potentials relaxed and DFT didn't.", "At 300 K the mean linear coefficient is 5.6 × 10⁻⁶/K: 4.3 along a, 6.2 along b and 6.5 along c. The mean coefficient is 1.6 at 100 K, 4.0 at 200 K, 6.4 at 400 K, 6.9 at 500 K, 7.4 at 700 K, 7.7 at 1000 K and 7.8 at 1300 K, and averages 7.1 from 300 to 1000 K. The modes and the stiffness are kept as at 0 K, so a real crystal's coefficient usually rises further when hot.", "At 300 K the coefficient is the mean Grüneisen parameter, 0.94, times the heat capacity, 2.92 J/(K cm³), over three times the bulk modulus, 164.4 GPa by Reuss's bound, all at the volume that zero-point motion gives at 0 K. The first two multiply to the thermal pressure coefficient, by which the pressure rises at fixed volume: 2.76 MPa/K. The full quasi-harmonic approximation, which lets the crystal soften as it swells and here, as a simplification, takes each frequency as a straight line in the strain, gives 5.7 × 10⁻⁶/K, and in insulators tends to overshoot.", "The lowest third of the modes, at 165 cm⁻¹ on average and with 77% of their kinetic energy on Ga, have a Grüneisen parameter of 0.60, and add 1.5 × 10⁻⁶/K to the mean coefficient. For the middle third (341 cm⁻¹, 65% on O) those are 1.13 and 2.4, and for the highest (624 cm⁻¹, 92% on O) 1.31 and 1.7. In the coarser set of wavevectors the parameters differ from these by up to 0.05, and the frequencies by up to 2%. Modes with a negative Grüneisen parameter cancel 5% of what the rest adds. In the coarser set that share is 4%.", "In so low a symmetry the expansion's principal directions needn't be the cell's axes. The three principal coefficients are 4.0, 6.2 and 6.5 × 10⁻⁶/K at 300 K. The lowest lies at 19° to a, 90° to b and 85° to c, and the highest at 71° to a, 90° to b and 5° to c. At that rate β changes by +0.06° for each 1000 K.", "Zero-point motion changes the static crystal's volume by +0.73%, and warming to 300 K by a further +0.25%, which makes 10.66 Å³ per atom. That takes the bulk modulus from the static crystal's 168.2 GPa to 163.0. The heat capacity at 300 K is 18.7 J/(K·mol of atoms) at constant volume, and 18.8 at constant pressure.", "The calculated modes' frequencies follow, in cm⁻¹ at the volume of 0 K, with each one's Grüneisen parameter under an even pressure in brackets. At the zone-boundary point q = (1, 0, 0), which stands for 12.5% of the zone: 76 (−0.62), 87 (0.96), 105 (−0.45), 109 (1.46), 113 (0.03), 135 (1.25), 155 (1.00), 167 (0.84), 193 (−1.43), 195 (0.97), 227 (0.66), 239 (1.31), 288 (2.19), 312 (1.39), 334 (1.42), 339 (1.69), 344 (1.12), 378 (0.17), 438 (0.95), 453 (1.22), 466 (1.26), 481 (2.02), 587 (1.57), 597 (1.32), 621 (1.54), 628 (0.94), 638 (0.92), 705 (1.35), 719 (1.20), 742 (1.17). At q = (1, 0, 1/2), which stands for 12.5% of the zone: 66 (1.09), 81 (−0.78), 109 (−0.60), 132 (1.30), 135 (0.07), 136 (1.45), 143 (0.03), 185 (0.81), 202 (1.35), 233 (1.39), 249 (0.69), 278 (1.05), 290 (0.91), 291 (2.20), 301 (0.18), 343 (1.58), 346 (0.70), 371 (1.57), 418 (1.33), 444 (1.07), 446 (1.14), 459 (1.46), 576 (1.57), 599 (1.60), 633 (0.94), 633 (0.92), 684 (1.38), 685 (1.50), 707 (1.08), 756 (1.14). At q = (3/4, 1/4, 0), which stands for 25.0% of the zone: 96 (1.06), 109 (0.77), 119 (1.06), 140 (0.84), 158 (0.42), 181 (0.35), 188 (−1.21), 221 (0.92), 225 (0.32), 235 (0.63), 248 (0.97), 261 (1.48), 286 (1.35), 310 (1.42), 320 (1.45), 335 (0.45), 370 (1.27), 379 (1.28), 415 (1.27), 430 (1.49), 501 (1.32), 528 (1.37), 568 (1.45), 593 (1.67), 611 (1.57), 657 (1.09), 669 (1.26), 692 (1.14), 716 (1.12), 720 (0.95). At q = (3/4, 1/4, −1/2), which stands for 25.0% of the zone: 122 (0.38), 132 (0.60), 144 (0.22), 150 (1.18), 171 (0.92), 178 (0.64), 190 (1.33), 207 (0.71), 231 (0.76), 241 (0.94), 262 (0.32), 274 (0.86), 276 (1.13), 302 (1.07), 307 (0.45), 336 (1.57), 371 (1.29), 392 (1.25), 419 (1.46), 433 (1.39), 494 (1.36), 520 (1.12), 567 (1.57), 592 (1.50), 645 (1.39), 646 (1.40), 672 (1.35), 691 (0.93), 709 (1.00), 727 (1.12). At q = (1/2, 1/2, 0), which stands for 12.5% of the zone: 134 (−0.17), 135 (−0.20), 150 (1.61), 154 (1.11), 164 (1.30), 177 (0.85), 186 (−1.33), 201 (0.62), 225 (0.92), 260 (0.72), 262 (0.93), 298 (1.05), 308 (0.19), 318 (1.31), 328 (1.25), 356 (0.89), 389 (1.27), 401 (1.34), 433 (1.52), 442 (1.34), 512 (1.30), 553 (1.09), 584 (1.72), 588 (1.65), 609 (1.53), 640 (1.36), 655 (1.22), 679 (1.25), 709 (1.00), 717 (0.89). At q = (1/2, 1/2, 1/2), which stands for 12.5% of the zone: 126 (−0.10), 141 (0.24), 152 (0.94), 153 (0.44), 182 (0.60), 183 (0.87), 190 (1.30), 201 (0.97), 244 (0.26), 270 (0.67), 270 (−0.56), 288 (0.45), 315 (1.21), 318 (1.37), 334 (1.63), 342 (1.30), 395 (1.09), 395 (1.25), 432 (1.52), 450 (1.38), 512 (1.32), 552 (0.94), 585 (1.61), 593 (1.55), 618 (1.55), 630 (1.38), 675 (1.37), 685 (1.32), 700 (0.89), 713 (0.87). Here q is in the reciprocal axes of the conventional cell.", "In DFT the crystal is stable at the wavevectors that were calculated, near the volume that zero-point motion gives it, and hasn't been tested elsewhere. It is stable throughout the zone in the learned potentials PET-OMAD, PET-MAD and PET-OMat, on structures that the potentials relaxed and DFT didn't. Left out are defects, melting and other changes of phase, and any anharmonicity beyond the modes' shift with strain."]}, "run_times": {"this_calculation": ["PBEsol single point, 470 runs: from 4 s (10 atoms, 96 k-points) to 92 s (20 atoms, 120 k-points) on 4 vCPUs, summing to 6.4 h.", "PBEsol single point, 320 runs: from 7 s (20 atoms, 128 k-points) to 98 s (40 atoms, 60 k-points) on 16 vCPUs, summing to 2.5 h.", "PBEsol relaxation (10 atoms, 96 k-points, 6 steps): 21 s on 4 vCPUs (Intel Xeon).", "The learned potential PET-OMAD, relaxation, and quasi-harmonic phonons in supercells (10-atom unit cell): 5.3 min on 4 vCPUs (AMD EPYC).", "The learned potential PET-MAD, relaxation, and quasi-harmonic phonons in supercells (10-atom unit cell): 5.8 min on 4 vCPUs (AMD EPYC).", "The learned potential PET-OMat, relaxation, and quasi-harmonic phonons in supercells (10-atom unit cell): 5.5 min on 4 vCPUs (AMD EPYC).", "Together these used 67 vCPU-hours."]}}